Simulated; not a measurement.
{"formula": "BiCuO2", "space_group": "C2/m", "property": "elastic stiffness", "method": {"name": "r²SCAN, from the stresses under strains of about 1% with the atoms relaxed, at 0 K", "program": "dft", "known_error": "In our tests of r²SCAN on semiconductors and insulators without moments, the bulk modulus was typically 6% from the measured one (167 crystals), and the shear modulus 4%, mostly too high (57)."}, "notes": ["The constants are the independent ones, in Voigt's notation, with x along a and y in the plane of a and b.", "The first three moduli are a polycrystal's, as Hill's means of Reuss's and Voigt's bounds, and they give the sound speeds and the Debye temperature. The hydrostatic bulk modulus is a single crystal's, in the limit of zero pressure. The minimum conductivity is Cahill's estimate of what vibrations alone would carry in the same solid fully disordered, at high temperature, and isn't the crystal's.", "An elastically stable crystal can still have unstable vibrations.", "The values leave out spin–orbit coupling.", "The remaining notes are on the crystal's structure and ground state.", "r²SCAN binds monovalent Cu in oxides too weakly against divalent Cu and the metal, by about 0.1 eV for each Cu atom in our test against measurement. So it makes Cu₂O unstable against CuO and Cu, though the real one is stable.", "r²SCAN puts Cu's and Ag's filled d levels too high, so such a compound's gap is typically 0.8 to 1.5 eV too narrow, and can close.", "With spin–orbit coupling a gap in r²SCAN is usually too narrow, so it needn't be nearer the real one than the gap without."], "caution": "Some of these results are doubtful; see the notes after them.", "structure": {"cell": {"a": 11.408, "b": 3.594, "c": 6.799, "beta": 99.35}, "sites": [["Bi", "4i", 0.2442, 0, 0.7363], ["Cu", "2a", 0, 0, 0], ["Cu", "2d", 0, 0.5, 0.5], ["O", "4i", 0.1515, 0, 0.1294], ["O", "4i", 0.3415, 0, 0.4897]], "relaxed_in": "r²SCAN", "starting_structure": "a calculated one from the Alexandria database"}, "values": {"bulk_modulus_GPa": 52.9, "shear_modulus_GPa": 16.2, "young_modulus_GPa": 44.2, "poisson_ratio": 0.36, "elastically_stable": true, "elastic_constants_GPa": {"C11": 128, "C12": 34.0, "C13": 33.5, "C22": 107, "C23": 33.2, "C33": 64.3, "C44": 17.0, "C55": 19.3, "C66": 6.8, "C15": 12.7, "C25": 7.9, "C35": -1.0, "C46": 6.8}, "density_g_per_cm3": 7.35, "hydrostatic_bulk_modulus_GPa": 50.3, "bulk_modulus_bounds_GPa": [50.3, 55.6], "shear_modulus_bounds_GPa": [10.6, 21.8], "universal_anisotropy_index": 5.4, "bulk_over_shear_modulus": 3.26, "young_moduli_along_x_y_z_GPa": [99.9, 84.7, 47.8], "linear_compressibilities_along_x_y_z_per_TPa": [4.08, 5.03, 10.8], "longitudinal_sound_speed_km_per_s": 3.18, "transverse_sound_speed_km_per_s": 1.49, "mean_sound_speed_km_per_s": 1.67, "debye_temperature_K": 193, "minimum_lattice_thermal_conductivity_W_per_m_K": 0.51}, "ground_state": {"method": "r²SCAN", "program": "dft", "energy_above_hull_meV_per_atom": 100, "magnetic_order": "none"}, "notes_on_the_results": {"notes": ["The crystal is so anisotropic that its polycrystal's shear modulus, and what follows from that, is only a rough guide.", "The remaining notes are on the crystal's structure and ground state.", "Another structure of this formula, one from the Materials Project in space group P2_1/m, lies 51 meV per atom below the crystal."]}, "run_times": {"this_property": ["r²SCAN relaxation in a fixed cell for the elastic constants, 5 runs (8 atoms, 128 k-points): from 24 s (6 steps) to 32 s (7 steps) on 4 vCPUs (AMD EPYC), summing to 2.2 min.", "r²SCAN relaxation in a fixed cell for the elastic constants, 4 runs (8 atoms, 128 k-points): from 12 s (6 steps) to 19 s (5 steps) on 16 vCPUs (AMD EPYC), summing to 63 s.", "Together these used 26 vCPU-minutes."]}}